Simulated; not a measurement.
{"step": "SiH2I2* → SiH2I* + I*", "covered_by": "Cl*, 10 in the cell, or 8.5 a nm²", "face": "CoSi(100)", "about": "Part of a network of reactions for the thermal atomic layer deposition of CoSi on itself. The slab was cut from the crystal at rev-vdW-DF2's lattice (a = 4.419 Å), and is 7.5 Å thick, with its lowest 50% of atoms held and Co and Si outermost. In rev-vdW-DF2 it had the lowest surface energy, by only 1 to 3%, of 29 endings of 6 low-index faces that aren't polar, each in its smallest cell, at chemical potentials midway between those of the film's equilibria with its two neighbouring solids. In rev-vdW-DF2's tests of this slab with Cl, CO and an adatom, a finer k-mesh than the energies' moved an energy of adsorption by up to 0.008 eV (0.5%), a wider cell (where the site was the same) by 0.005 eV (0.3%), and more held layers by 0.01 eV (0.7%), where the percentages are of those energies' mean size. The clean slab has no moment in rev-vdW-DF2, but r²SCAN+rVV10 has a magnetic state that is 20 meV an atom lower, which isn't used.", "method": "Plane-wave PAW DFT in our DFT code. rev-vdW-DF2 made the structures and vibrations, from starts that learned potentials proposed, and r²SCAN+rVV10, optB88-vdW and RPBE are single points on those structures. optB88-vdW is close kin to rev-vdW-DF2, so their agreement shows little. RPBE has no dispersion, so it binds large fragments too weakly, to the slab and to each other. A star marks what is adsorbed. Energies are electronic, with no zero-point energy unless they say so. PET-MAD ran with D3 dispersion. The slab is Co48Si48, with its lowest 48 atoms held, in a cell of 1.17 nm² by 27.5 Å, with a dipole correction. Its k-mesh is 2×2 shifted for structures and 3×3 for energies, which are extrapolated from a Gaussian smearing of 0.2 eV. Each energy had a search for lower electronic states. rev-vdW-DF2's also tested for a magnet, and the other methods have spin only where it found one. In a bond or a structure the slab's atoms are marked (s) and the layer's (l), and z is from the slab's highest atom under the layer alone. Atoms count as bonded within 1.22 times the sum of their covalent radii plus 0.1 Å, and hollows of different stacking aren't told apart. Wavenumbers are with the slab held still, so by the reduced mass the stretch of a bond to one of its atoms is too low, by up to about half where that atom is much the lighter. The layer is held still too, so the stretch of a heavy atom's bond to one of its light atoms can be several times too low. The layer's copies are spectators, and whatever the equation names is added to them. Every structure has that same count, which stay whole on the slab but are arranged anew, and its energy is taken against the layer alone, as its own search arranged it, which needn't be the lowest way. What is added can squeeze the spectators into the rest of a small cell, which can cost more than on a wide face at this coverage. Only a metal atom that is added, bare or in a complex, may bond to spectators, and not if one of its ligands is their like. Any other bond to one counts as another species, and so as another step. Whether such a layer would form, or last at a process's temperature, isn't tested here. Each reactant and product is at its lowest found, in a cell of its own with the whole layer. But SiH2I2* was sought by landing the free molecule, so a lower form may lie behind a barrier. A path may pass through such a form, and the values still count from the given one.", "the_layer_alone_in_rev-vdW-DF2": {"copies_by_their_bonds": {"Cl to 1 Co and 1 Si": 8, "Cl to 1 Si": 2}, "it_rebuilds_the_face": "It moves atoms of the slab by up to about 1.1 Å."}, "search": "The learned potential PET-MAD began 36 scans and 80 guesses with the bonds half made, tried tops in 144 further arrangements of the spectators, and refined the lowest. DFT tried 1 of its lowest paths, and a lower one may exist. Moves between sites, of the spectators too, are taken to be faster than the step.", "known_errors": ["Against 15 barriers of small molecules on Ru, Rh, Ir and NiAl, derived from measurements (three are those of functionals that match molecular beams, one of them RPBE), the mean absolute error was 0.41 eV (46% of the mean size) in rev-vdW-DF2, 0.50 (55%) in r²SCAN+rVV10, 0.35 (39%) in optB88-vdW and 0.16 (18%) in RPBE. On average rev-vdW-DF2 put the 7 from the gas 0.56 eV (77%) too low, the 5 splittings on the surface 0.29 eV (31%) too low and the 3 recombinations 0.28 eV (22%) too high. In rev-vdW-DF2, 29 differences between them of over 0.2 eV (0.87 on average) were 58% off, and 86% had the right sign. So rev-vdW-DF2 missed our pass mark (0.2 eV and 25%, with differences under 50% off and 85% right in sign). RPBE met it. Trends between faces are barely tested. No measured case had a halogen, a precursor or a large ligand, or was on Mo or a silicide.", "That check is of clean faces. Among spectators only two values were checked, water's binding among O on Ru and CO's barrier to burning among O on Rh (with 0.44 of a layer, against the measured 0.5), and the mean absolute error was 0.18 eV (20% of the mean size) in rev-vdW-DF2, 0.33 (37%) in r²SCAN+rVV10, 0.18 (21%) in optB88-vdW and 0.27 (30%) in RPBE. These are too few for a pass.", "A lower arrangement may exist. A fragment that is no step's reactant has seldom had such a start.", "Of 161 random states and tops on covered faces, a search twice as long from another seed found one lower by over 0.1 eV for 29 (18%), by 1.12 eV at most, and only a higher one for 25. It found one for 1 of the 2 that had none.", "In 14 random cases with no spin in the narrower cells, VASP's r²SCAN+rVV10 gave the saddles' heights over their two ends within 0.008 eV of this program's on average (1.0% of their mean size), and 0.04 eV at worst."], "outcome": "The top is a saddle that was converged on DFT's forces, with a negative curvature along its mode. DFT relaxations from its two sides gave the structures before and after it. Those could stop at 0.05 eV/Å, so either may be a shelf and no true minimum.", "top_above_the_reactants_eV": {"covered": {"rev-vdW-DF2": 2.29, "r²SCAN+rVV10": 2.42, "optB88-vdW": 2.64, "RPBE": 3.81, "range": "1.52 eV, 54% of their mean size (0.35 eV without RPBE)"}, "clean": {"rev-vdW-DF2": 0.1, "r²SCAN+rVV10": 0.14, "optB88-vdW": 0.09, "RPBE": 0.12}}, "top_above_the_free_molecule_eV": {"covered": {"rev-vdW-DF2": 1.88, "r²SCAN+rVV10": 1.99, "optB88-vdW": 2.08, "RPBE": 4.02, "range": "2.14 eV, 86% of their mean size (0.20 eV without RPBE)", "signs": "agree"}, "clean": {"rev-vdW-DF2": -2.4, "r²SCAN+rVV10": -2.6, "optB88-vdW": -2.3, "RPBE": -1.1}}, "top_above_the_products_eV": {"covered": {"rev-vdW-DF2": 1.11, "r²SCAN+rVV10": 1.34, "optB88-vdW": 0.93, "RPBE": 0.87, "range": "0.47 eV, 44% of their mean size (0.41 eV without RPBE)"}, "clean": {"rev-vdW-DF2": 0.57, "r²SCAN+rVV10": 0.72, "optB88-vdW": 0.49, "RPBE": 0.61}}, "reaction_energy_eV": {"covered": {"rev-vdW-DF2": 1.18, "r²SCAN+rVV10": 1.08, "optB88-vdW": 1.71, "RPBE": 2.94, "range": "1.86 eV, 108% of their mean size (0.63 eV without RPBE)", "signs": "agree"}, "clean": {"rev-vdW-DF2": -0.47, "r²SCAN+rVV10": -0.58, "optB88-vdW": -0.39, "RPBE": -0.49}}, "rise_of_the_top_from_the_clean_face_eV": {"rev-vdW-DF2": 4.28, "r²SCAN+rVV10": 4.59, "optB88-vdW": 4.38, "RPBE": 5.12, "range": "0.84 eV, 18% of their mean size (0.31 eV without RPBE)", "signs": "agree"}, "rates": {"about": "By transition-state theory, at kT/h over the highest in free energy of the top and the two sides, with no tunnelling, diffusion or count of equivalent paths. Where two fragments meet, a constant is per site, and is to be multiplied by both coverages. The adsorbate's atoms vibrate harmonically on a rigid slab, with imaginary modes and those under 50 cm⁻¹ raised to that, which understates the entropy of what is loosely bound. They leave out the layer's own vibrations and the entropy of its arrangements.", "°C": [200, 300, 400], "forward": {"rev-vdW-DF2_zero_point_change_to_the_top_eV": 0.01, "rev-vdW-DF2_prefactor_over_the_top_at_300_°C_per_s": "1.1e+11", "log10_rate_constant_per_s": {"rev-vdW-DF2": [-13.5, -9.2, -6.2], "r²SCAN+rVV10": [-14.9, -10.4, -7.2], "optB88-vdW": [-17.2, -12.3, -8.8], "RPBE": [-29.7, -22.6, -17.6], "range": [16.2, 13.4, 11.4], "range_without_RPBE": [3.7, 3.1, 2.6]}}, "backward": {"rev-vdW-DF2_zero_point_change_to_the_top_eV": 0.02, "rev-vdW-DF2_prefactor_over_the_top_at_300_°C_per_s": "2.1e+12", "log10_rate_constant_per_s": {"rev-vdW-DF2": [0.3, 2.4, 3.9], "r²SCAN+rVV10": [-2.2, 0.4, 2.2], "optB88-vdW": [2.2, 4.0, 5.3], "RPBE": [2.9, 4.6, 5.7], "range": [5.1, 4.2, 3.5], "range_without_RPBE": [4.4, 3.6, 3.1]}}, "from_the_gas": {"about": "Of an ideal gas that is trapped at every collision, and then either leaves or takes this step, on 15 sites a nm². It assumes a free way to where the path begins, which may be a ready hole in the layer, so the real chance may be orders of magnitude lower.", "collisions_per_site_and_s_at_10_Pa": [4800.0, 4400.0, 4000.0], "log10_chance_per_collision_if_the_way_in_is_free": {"rev-vdW-DF2": [-26.6, -22.9, -20.2], "r²SCAN+rVV10": [-27.7, -23.8, -21.1], "optB88-vdW": [-28.7, -24.6, -21.7], "RPBE": [-49.4, -41.7, -36.3], "range": [22.8, 18.8, 16.1], "range_without_RPBE": [2.1, 1.7, 1.5]}}}, "in_rev-vdW-DF2": {"apart": {"SiH2I2*": "it lies clear of the slab", "I*": "I to 2 Co and 3 Si", "SiH2I*": "Si to 2 Co and 3 Si; H to 1 Co"}, "along_the_path": {"before": {"eV_against_the_top_on_the_structures_mesh": -1.59, "parting_I1–Si2_Å": 2.54, "bonded": "I to 1 Co"}, "top": {"eV_against_the_top_on_the_structures_mesh": 0.0, "parting_I1–Si2_Å": 3.31, "bonded": "I to 2 Co and 2 Si; Si to 1 Co"}, "after": {"eV_against_the_top_on_the_structures_mesh": -0.11, "parting_I1–Si2_Å": 3.69, "bonded": "I to 3 Co and 2 Si; Si to 1 Co"}}, "at_the_top": {"bonds_to_the_slab_Å": {"I1–Co(s)": [2.69, 2.94], "I1–Si(s)": [2.74, 2.77], "Si2–Co(s)": [2.35]}, "own_bonds_Å": {"Si2–H3": 1.48, "Si2–H4": 1.48, "Si2–I5": 2.55}, "bader_charge_e": 0.18, "bader_charges_e": {"I1": -0.0, "Si2": 1.8, "H3": -0.61, "H4": -0.61, "I5": -0.4}, "work_function_eV": {"the_layer_alone": 5.66, "with_it": 5.71}, "wavenumbers_cm-1": "33 41 67 78 107 129 201 247 301 576 664 721 880 2203 2239", "to_the_nearest_spectators_Å": ["H4–Cl(l) 2.60", "I1–Cl(l) 3.11", "Si2–Cl(l) 3.20"], "structure_Å": "I1 0.00 0.00 0.98; Si2 1.46 2.95 1.34; H3 0.32 3.77 1.81; H4 2.72 3.72 1.36; I5 1.75 1.58 3.47; Si(s) -0.73 0.45 -1.66; Si(s) 2.06 -0.19 -0.81; Co(s) -2.11 -1.21 -0.68; Co(s) 0.98 1.87 -0.69; Cl(l) 4.64 5.47 1.19; Cl(l) -2.89 -1.02 1.52; Cl(l) 1.59 6.14 1.37"}}, "notes": ["SiH2I2* is bound differently on the clean face (I to 1 Co; Si to 1 Co and 1 Si; H to 1 Co; I to 1 Co and 1 Si), so the two faces' values are of unlike states.", "In RPBE the reactant lies above the free molecule at this structure, so barriers and rates from that state mean little there."], "doubts": ["Some of these results are doubtful; see the notes after them."], "notes_on_the_results": {"doubts": ["SiH2I2*, with the layer, moves an atom of the slab by about 1.14 Å, so it doesn't simply lie on the face as that was cut.", "On PET-MAD 12 of 112 starts of SiH2I2* broke up, so it may split where it reaches the slab, as most of those starts put it in a ready hole in the layer. Its state is only the lowest that stayed whole.", "In rev-vdW-DF2 1 of 4 starts of SiH2I2* on the clean face didn't stay as they were. The lowest of those became SiHI2* + H*, 0.06 eV below the given state, which may be short-lived.", "On PET-MAD 35 of 112 starts of SiH2I2* on the clean face broke up, so it may split as it lands. Its state is only the lowest that stayed whole.", "I*, with the layer, moves an atom of the slab by about 1.12 Å, so it doesn't simply lie on the face as that was cut.", "SiH2I*, with the layer, moves an atom of the slab by about 1.15 Å, so it doesn't simply lie on the face as that was cut.", "On a rigid slab the saddle has no imaginary mode, so its lowest one is left out of the rates.", "The top, with the layer, moves an atom of the slab by about 1.1 Å, so it doesn't simply lie on the face as that was cut.", "In rev-vdW-DF2 the minimum just after the top is shallow, and lies about 1.00 eV above the products' own states. The way on from there wasn't followed, so the barrier may be too low."]}, "run_times": ["a search for a fragment's layers with the learned potential PET-MAD (114 atoms): 3,923 s on 16 vCPUs (AMD EPYC).", "anneals by molecular dynamics, and relaxations with a learned potential, and not DFT (106 atoms): 85 s on one shared H100.", "relaxations with a learned potential, and not DFT (106 atoms): 1 s on one shared H100.", "rev-vdW-DF2 relaxation of a slab in our DFT code, 5 runs (106 atoms): 100 to 321 s each on 16 vCPUs (AMD EPYC, Intel Xeon).", "rev-vdW-DF2 single point on a slab in our DFT code, with a search for lower electronic states, 4 runs (106 to 111 atoms): 41 to 1,573 s each on 16 vCPUs (AMD EPYC, Intel Xeon).", "a search for a fragment's poses with the learned potential PET-MAD (101 atoms): 1,307 s on 16 vCPUs (AMD EPYC).", "a search for a step's saddles with the learned potential PET-MAD, 2 runs (101 to 111 atoms): 825 to 6,108 s each on 16 vCPUs (AMD EPYC, Intel Xeon).", "a search for a fragment's poses among spectators with the learned potential PET-MAD (111 atoms): 2,125 s on 16 vCPUs (Intel Xeon).", "rev-vdW-DF2 search for a saddle and its ends in our DFT code, with the learned potential PET-MAD choosing the steps (111 atoms): 695 s on 16 vCPUs (AMD EPYC).", "r²SCAN+rVV10 single point on a slab in our DFT code, with a search for lower electronic states, 2 runs (106 to 111 atoms): 178 to 275 s each on 16 vCPUs (AMD EPYC).", "optB88-vdW single point on a slab in our DFT code, with a search for lower electronic states, 2 runs (106 to 111 atoms): 64 to 95 s each on 16 vCPUs (AMD EPYC).", "RPBE single point on a slab in our DFT code, with a search for lower electronic states, 2 runs (106 to 111 atoms): 49 to 65 s each on 16 vCPUs (AMD EPYC).", "rev-vdW-DF2 force constants of an adsorbate by finite differences in our DFT code (111 atoms): 470 s on 16 vCPUs (AMD EPYC)."]}